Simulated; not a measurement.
{"formula": "CuF2·2H2O", "space_group": "C2/m", "property": "magnetic ordering temperature, exchange couplings and magnons", "method": {"name": "r²SCAN+U+rVV10 (U = 3 eV on Cu) fit to collinear orders' energies, with a classical Monte Carlo", "program": "The DFT code and UppASD 6.0.2", "known_error": "Our tests had too few crystals with such spins to give its error."}, "notes": ["The couplings are from the energies of collinear orders, with the relaxed crystal held. 20 runs were made, in cells of up to 36 atoms. The k-meshes have 30 to 81 points.", "The magnons are from linear spin-wave theory without anisotropy.", "Without a U, this fit gave KCuF₃ five times its measured temperature, so with spins on Cu its temperatures may be far too high.", "The Curie–Weiss temperature is much rougher than an ordering temperature, and can have the wrong sign where couplings compete.", "A coupling's neighbours are the number of such pairs that an atom of its first site has, on average.", "With the same couplings, quantum spins S would have mean-field and Curie–Weiss temperatures (S + 1)/S times as large as these classical ones.", "With a U the couplings and magnons may still be too strong. Classical spins order too low, which can hide that in the temperature.", "The remaining notes are on the crystal's structure and ground state.", "In our tests on ten oxides and oxychlorides of divalent Cu, the gap in r²SCAN with a U missed measured ones by 0.4 eV on average, and was from 1.0 too narrow to 0.4 too wide.", "r²SCAN+U+rVV10 can choose the wrong magnetic order, or give one to a crystal that really has none."], "caution": "Some of these results are doubtful; see the notes after them.", "values": {"neel_temperature_K": 15, "mean_field_temperature_K": 27, "curie_weiss_temperature_K": -27, "model_keeps_the_order": true, "magnon_bandwidth_meV": 14, "fastest_magnon_speed_km_per_s": 8.1, "slowest_magnon_speed_km_per_s": 0.61, "mean_spins_with_what_they_induce_μB": {"Cu": 1.0}, "chief_couplings": [{"pair": "Cu–Cu", "distance_Å": 3.2, "neighbours": 2, "spins": "parallel", "J_meV": 0.04}, {"pair": "Cu–Cu", "distance_Å": 5.32, "neighbours": 4, "spins": "opposed", "J_meV": -1.74}]}, "measured": ["Measured: Curie-Weiss temperature -37 K.", "Measured: Néel temperature 10.9 K."], "structure": {"cell": {"a": 6.363, "b": 7.368, "c": 3.202, "beta": 106.04}, "sites": [["Cu", "2a", 0, 0, 0], ["O", "4g", 0, 0.2608, 0], ["H", "8j", 0.1063, 0.3377, 0.2049], ["F", "4i", 0.2334, 0, 0.5289]], "relaxed_in": "r²SCAN+U+rVV10 (U = 3 eV on Cu)", "starting_structure": "a calculated one from the Materials Project"}, "ground_state": {"method": "r²SCAN+U+rVV10", "program": "dft", "energy_above_hull_meV_per_atom": 0, "magnetic_order": "antiferromagnetic"}, "notes_on_the_results": {"notes": ["They are fitted to E = −Σ J e·e over pairs of unit vectors, so a positive J favours parallel spins. There are 7 couplings, out to 6.4 Å, which take in those of longer bonds. Of the couplings, 5 are too small to tell from none, and taken as none. The fit misses the energies by 0.03 meV per spin, where those energies span 7.0 meV per spin.", "All of one atom's couplings add up to: Cu +7.03 meV. In such a sum each counts as positive where it favours this order. In the model, parallel spins lie 6.9 meV per spin above this order, with the structure held.", "In the model this order is stable against every small turn, so no spiral, canting or other order lies lower.", "In one direction its order has next to no stiffness, since its layers or chains are hardly coupled or since couplings cancel, and a lone layer or chain of such spins never quite orders. So the Monte Carlo's figure is only an estimate: the temperature at which the order spreads across the finite sample that was simulated, or across one of its layers. Whether and where the real crystal orders would depend on its anisotropy and on quantum fluctuations, which are left out."]}, "run_times": {"this_property": ["r²SCAN+U+rVV10 single point, 16 runs (spin-polarised): from 5 s (18 atoms, 80 k-points) to 12 s (36 atoms, 36 k-points) on 16 vCPUs, summing to 2.4 min.", "r²SCAN+U+rVV10 single point, 4 runs (18 atoms, spin-polarised): from 8 s (63 k-points) to 10 s (60 k-points) on 4 vCPUs (AMD EPYC), summing to 35 s.", "UppASD, classical Heisenberg Monte Carlo temperature scan with the model's ground state and spin waves (2 spins and 6 couplings per cell, supercells of some thousands of spins): 14 s on 16 vCPUs (Intel Xeon).", "Together these used 45 vCPU-minutes."]}}